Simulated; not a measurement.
{"film": "amorphous In–Zn oxide (In:Zn = 1:3)", "defect": "an oxygen vacancy", "method": "Plane-wave PAW DFT in VASP 6.6.1, with the potentials In_d, Ga_d_GW, Zn, O and H, at 450 eV, in a periodic amorphous cell of about 72 metal atoms, made self-consistent at the one k-point (¼, ¼, ¼). Each run begins with a rough one in PBEsol, which in a charged cell gives a BRMIX warning, as it starts from neutral atoms. Every run is a single point at a structure that r²SCAN relaxed in our DFT code, in a cell that a learned potential had quenched. A defect's structure is a minimum from a search about one site. It needn't be the lowest there, nor its charge the stable one. The cell has one defect for about 100 O, and a uniform background cancels any charge. Its O are matched to the perfect film's by the least movement, which also names any vacant site, and a distance from the defect is from the nearest of that site and its H. The O K edge is the absorption of X-rays by one O's 1s electron, in the dipole approximation, as the mean of three polarisations. The cell is made self-consistent, without spin, with a whole 1s electron or half of one taken from that O and from the cell, in the meta-GGA r²SCAN or LAK. With that density held, the empty levels are found at four special k-points. A line's energy is its level, plus the cost in total energy of the whole hole in the same functional, plus one constant for each method, which puts crystalline ZnO's highest peak at 537.6 eV, the median of seven published spectra, which span 1.1 eV. Lines are Gaussians, 1 eV wide at half height, and there are no vibrations or excitations of a second electron. Everything is for 528 to 548 eV. The edge is where the cross-section first reaches 0.25 Mb, the mean energy is weighted by it, and a peak is a maximum that stands out by 3% of the highest. An initial-state shift is the depth of r²SCAN's 1s level with no hole, less the mean in the perfect cell. For that, the levels of the half of the atoms that lie furthest from the defect are aligned with the perfect cell's. The O is the hydroxyl's, or at a vacancy the one within 4 Å whose level the vacancy changes most, up or down. It's compared with the O at the same site of the perfect film. A film's spectrum would be the mean over all its O. The initial-state shifts aren't corrected for the charged defect's periodic images or background. In, Ga and Zn count as bonded to O within 2.65, 2.35 and 2.5 Å, and to H within 2.45, 2.2 and 2.25, and H to O within 1.3.", "film's_making": "The film is modelled by 7 cubic, periodic and stoichiometric cells of 153 atoms, with no surface and no hydrogen of their own. A learned potential cooled each from a melt, at 30 K/ps from 1,900 to 700 K, at no pressure. Most compositions were cooled more slowly, but those like this one then tend to crystallise. 3 more of this film's cells were dropped for beginning to crystallise. r²SCAN relaxed the cells to zero pressure, though a cube keeps a shear stress of about 1 GPa, and aged them: it put a vacancy (neutral, and +2) or a proton at each O, or a hydride beside each metal atom, relaxed, undid that and relaxed again, and kept any form that was over 0.04 eV lower with no O–O or metal–metal bond. A wider search can still find lower ones. A sputtered or ALD film isn't made so, and its structure may differ.", "known_errors": "At three sites in r²SCAN with a whole hole, a 3×3×3 mesh in place of the four k-points changed the cross-section by 1% on average, and moved the edge and peaks by at most 0.1 eV, though a faint peak can come or go. No larger cell was tried, and no second code has repeated a spectrum.", "lab_check": "Six measured peaks of crystalline β-Ga₂O₃, In₂O₃ and Mg(OH)₂ were compared with our nearest ones. On the scale that we had fixed beforehand, from the highest peaks of ZnO and MgO, r²SCAN's with a whole hole were 1.0 eV off on average, or 30% of the peaks' spacing, which misses our bar of 15%. That matched different peaks of MgO, so after seeing the spectra we set the scale here on ZnO alone. On it the miss is 0.5 eV (15%) with a whole hole in either functional, which is no fresh test. Half a hole does as well on the oxides, but gives no separate first peak in the hydroxide. The heights weren't checked, and we found no measured spectrum of a film like these or of a defect.", "series": "O K edges: oxygen vacancies in amorphous In–Zn oxide (In:Zn = 1:3)", "cell": {"name": "cell 2, site 113, from a later search", "atoms_with_no_defect": "In18 Zn54 O81", "side_Å": 12.27, "film's_density_g/cm³": 6.03}, "charge": "+2", "metals_about_the_vacant_site_in_the_perfect_film": "InZn4", "atoms_within_4_Å_of_the_defect_or_described_below,_by_their_numbers_in_this_cell,_xyz_in_Å": "the vacant site: 0.00 0.00 0.00; Zn 63: -0.41 -1.43 -1.27; Zn 29: -1.78 0.67 0.92; O 109: 1.60 -0.93 -1.18; O 96: -1.85 -1.16 0.26; Zn 47: 0.37 -0.97 2.06; In 2: 2.11 1.07 -0.22; O 100: -0.35 0.75 2.38; O 118: 2.12 -0.44 1.39; O 131: 0.68 2.32 -1.10; O 79: -2.06 1.66 -0.83; Zn 69: -0.55 1.58 -2.43; O 87: -0.73 -0.32 -2.88; Zn 55: 2.72 -1.88 0.20; O 83: -0.74 -3.33 -1.02; O 123: -0.28 -2.71 2.34; In 9: -1.11 3.47 -0.28; O 122: 2.54 2.49 1.34; In 0: -1.66 -3.42 0.89; In 12: 0.98 2.53 2.86", "about_this_form": ["The film doesn't go back once this defect is undone, so its changes include a lasting rearrangement."], "O": "atom 96", "is": "the most changed O within 4 Å", "neighbours_(and_how_many_O_each_metal_has)": "Zn at 1.95 Å (4 O), Zn at 2.12 Å (4 O), In at 2.19 Å (5 O), In at 2.35 Å (6 O)", "from_the_defect_Å": 2.2, "in_the_perfect_film": "Zn at 1.94 Å (5 O), In at 2.08 Å (5 O), In at 2.16 Å (6 O)", "moved_from_there_Å": 0.77, "initial-state_shift_in_r²SCAN_eV": 0.21, "of_which_the_change_from_the_perfect_film_eV": 0.95, "absorption_in_the_perfect_film": {"cross-section_in_Mb_at_every_0.5_eV_from_528_eV": {"r²SCAN, whole hole": "0.00 0.00 0.00 0.00 0.02 0.06 0.14 0.26 0.40 0.60 0.78 0.76 0.68 0.76 0.92 0.95 0.89 0.83 0.79 0.77 0.77 0.73 0.62 0.52 0.44 0.38 0.35 0.33 0.30 0.30 0.30 0.28 0.27 0.28 0.31 0.35 0.36 0.32 0.30 0.34 0.37", "r²SCAN, half a hole": "0.00 0.00 0.01 0.02 0.06 0.12 0.20 0.28 0.41 0.61 0.73 0.70 0.71 0.82 0.90 0.97 1.03 1.07 1.05 1.04 1.02 0.91 0.78 0.67 0.58 0.52 0.46 0.41 0.39 0.38 0.35 0.33 0.33 0.35 0.39 0.40 0.36 0.33 0.35 0.38 0.41", "LAK, whole hole": "0.00 0.00 0.00 0.00 0.02 0.06 0.15 0.26 0.39 0.59 0.76 0.75 0.69 0.76 0.92 0.94 0.85 0.79 0.76 0.74 0.74 0.70 0.60 0.51 0.44 0.36 0.33 0.31 0.30 0.29 0.29 0.28 0.26 0.28 0.31 0.35 0.35 0.32 0.30 0.33 0.37"}, "peaks_in_eV_(and_Mb)": {"r²SCAN, whole hole": "533.2 (0.79), 535.3 (0.96), 545.8 (0.36)", "r²SCAN, half a hole": "533.1 (0.73), 536.6 (1.07), 545.3 (0.40)", "LAK, whole hole": "533.2 (0.77), 535.3 (0.95), 545.8 (0.36)"}, "edge_eV": {"r²SCAN, whole hole": 531.46, "r²SCAN, half a hole": 531.32, "LAK, whole hole": 531.44}, "mean_energy_eV": {"r²SCAN, whole hole": 538.12, "r²SCAN, half a hole": 538.26, "LAK, whole hole": 538.11}}, "absorption_with_the_defect": {"cross-section_in_Mb_at_every_0.5_eV_from_528_eV": {"r²SCAN, whole hole": "0.00 0.00 0.00 0.00 0.00 0.02 0.08 0.22 0.49 0.79 1.01 1.15 1.09 0.84 0.74 0.81 0.81 0.74 0.65 0.57 0.52 0.49 0.47 0.47 0.47 0.46 0.46 0.43 0.42 0.39 0.35 0.33 0.34 0.35 0.36 0.35 0.36 0.36 0.35 0.36 0.39", "r²SCAN, half a hole": "0.00 0.00 0.00 0.00 0.02 0.06 0.15 0.30 0.49 0.71 1.01 1.28 1.16 0.95 0.94 0.96 0.99 0.98 0.86 0.73 0.67 0.62 0.59 0.59 0.59 0.58 0.55 0.54 0.52 0.45 0.42 0.41 0.41 0.41 0.39 0.40 0.40 0.38 0.39 0.42 0.45", "LAK, whole hole": "0.00 0.00 0.00 0.00 0.00 0.02 0.09 0.25 0.53 0.80 0.99 1.12 1.07 0.84 0.75 0.80 0.77 0.68 0.60 0.54 0.49 0.46 0.45 0.45 0.45 0.45 0.44 0.42 0.40 0.38 0.34 0.32 0.33 0.34 0.35 0.35 0.35 0.36 0.35 0.35 0.38"}, "peaks_in_eV_(and_Mb)": {"r²SCAN, whole hole": "533.6 (1.16), 535.7 (0.82)", "r²SCAN, half a hole": "533.6 (1.29), 536.2 (1.00)", "LAK, whole hole": "533.6 (1.13), 535.6 (0.81)"}, "edge_eV": {"r²SCAN, whole hole": 531.57, "r²SCAN, half a hole": 531.36, "LAK, whole hole": 531.51}, "mean_energy_eV": {"r²SCAN, whole hole": 538.13, "r²SCAN, half a hole": 538.21, "LAK, whole hole": 538.09}}, "change_from_the_perfect_film_eV": {"edge": {"r²SCAN, whole hole": 0.11, "r²SCAN, half a hole": 0.04, "LAK, whole hole": 0.07}, "mean energy": {"r²SCAN, whole hole": 0.01, "r²SCAN, half a hole": -0.05, "LAK, whole hole": -0.02}}, "run_times": ["r²SCAN ground state, with core levels and field gradients, in VASP, 2 runs (152 to 153 atoms): 319 to 330 s each on 16 vCPUs (Intel Xeon).", "r²SCAN single point with a core hole, and its absorption at that density, in VASP, 2 runs (152 to 153 atoms): 1,257 to 1,555 s each on 16 vCPUs (AMD EPYC).", "r²SCAN single point with half a core hole, and its absorption at that density, in VASP, 2 runs (152 to 153 atoms): 914 to 1,490 s each on 16 vCPUs (Intel Xeon).", "LAK single point with a core hole, and its absorption at that density, in VASP, 2 runs (152 to 153 atoms): 1,464 to 1,577 s each on 16 vCPUs (Intel Xeon).", "LAK ground state, with core levels and field gradients, in VASP, 2 runs (152 to 153 atoms): 454 to 646 s each on 16 vCPUs (AMD EPYC, Intel Xeon)."]}